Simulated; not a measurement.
{"formula": "Rb3Zn2PdF9", "space_group": "P-3m1", "property": "band gap", "method": {"name": "HSE06, without phonons or spin–orbit coupling", "program": "dft", "known_error": "In our one test on a magnet of a 4d or 5d metal HSE06's gap was about 2 eV wider than the measured one, and in 44 magnetic insulators of 3d metals it missed by 0.7 eV on average."}, "notes": ["Whether the gap is direct is judged in the zone of the magnetic cell, which is twice as large as the crystal's primitive cell and folds its bands.", "Excitations within a partly filled d shell can absorb light far below this gap.", "The remaining notes are on the crystal's structure and ground state.", "r²SCAN can choose the wrong magnetic order, or give one to a crystal that really has none."], "caution": "The crystal's structure or ground state is in some doubt; see the notes after the results.", "values": {"band_gap_eV": 3.69, "gap_type": "indirect", "least_direct_gap_eV": 3.82}, "structure": {"cell": {"a": 5.898, "c": 7.242}, "sites": [["Rb", "1a", 0, 0, 0], ["Rb", "2d", "1/3", "2/3", 0.3362], ["Zn", "2d", "1/3", "2/3", 0.8427], ["Pd", "1b", 0, 0, 0.5], ["F", "3e", 0.5, 0, 0], ["F", "6i", 0.1729, 0.8271, 0.6767]], "relaxed_in": "r²SCAN", "starting_structure": "a calculated one from the Alexandria database"}, "ground_state": {"method": "r²SCAN", "program": "dft", "energy_above_hull_meV_per_atom": 9, "band_gap_eV": 1.94, "magnetic_order": "antiferromagnetic"}, "notes_on_the_results": {"notes": ["The remaining notes are on the crystal's structure and ground state.", "A non-collinear magnetic order, of which none was calculated, is likely to be lower."]}, "run_times": {"this_property": ["HSE06 single point with band energies (30 atoms, 18 k-points, bands at 9 k-points, spin-polarised): 96 s on 16 vCPUs (Intel Xeon)."]}}